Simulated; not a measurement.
{"formula": "CaY2ZrO6", "space_group": "R3", "property": "point defect", "of": {"defect": "Mg on Y's site", "site": ["Y", "3a", 0, 0, 0.2188]}, "method": {"name": "r²SCAN supercell at one k-point, searched from several starting structures in PBEsol, corrected for its size, and set against HSE06's band edges", "program": "VASP 6.6.1, with our DFT code for the band edges and the permittivity, and pydefect 0.10.1 for the correction", "known_error": "Twenty-four acceptors' levels were 0.26 eV from measured ones on average, and mostly too deep, and localised holes were up to 0.8 eV too deep; formation energies were 0.5 eV off for Schottky and Frenkel pairs, nearly all in halides, and a like calculation of neutral oxygen vacancies was 0.8 eV off."}, "notes": ["The remaining notes are on the crystal's structure and ground state.", "The gap in r²SCAN is typically 20 to 30% too narrow, by our tests."], "caution": "Some of these results are doubtful; see the notes after them.", "values": {"host_band_gap_eV": 6.23, "stable_charges": null, "transition_levels": [{"charges": "+2/+1", "above_valence_band_eV": null, "below_conduction_band_eV": null}, {"charges": "+1/0", "above_valence_band_eV": null, "below_conduction_band_eV": null}, {"charges": "0/-1", "above_valence_band_eV": 1.43, "below_conduction_band_eV": 4.81, "kind": "hole localised at the defect"}], "formation_energy_with_fermi_level_at_valence_band_top_eV": {"+2": 0.7, "+1": null, "0": 1.94, "-1": 3.37}, "formation_energy_with_fermi_level_in_mid_gap_eV": 0.25, "growth_for_these_energies": {"favours_the_defect": "most", "chemical_potentials_from_elements_at_0_K_eV": {"Mg": -4.85, "Y": -8.03}, "in_equilibrium_with": ["the phases into which the crystal would decompose, in its place", "O₂ gas at 1000 K and 1 bar", "solid Y₂O₃ from the Materials Project", "solid MgO from the Materials Project"]}, "unpaired_electrons": {"+2": 1, "+1": 0, "0": 1, "-1": 0}, "capture_of_a_carrier": {"charge_before": 0, "captures": "electron", "zero_phonon_line_eV": 4.8, "relaxation_energy_eV": 1.31, "mean_phonon_energy_meV": 50, "huang_rhys_factor": 26.4, "classical_barrier_to_nonradiative_capture_eV": 2.34, "emission_peak_if_radiative_eV": 3.5, "emission_width_at_300_K_eV": 0.69}}, "structure": {"cell": {"a": 5.707, "c": 14.949}, "sites": [["Ca", "3a", 0, 0, 0], ["Y", "3a", 0, 0, 0.2188], ["Y", "3a", 0, 0, 0.7207], ["Zr", "3a", 0, 0, 0.5086], ["O", "9b", 0.01, 0.3697, 0.7807], ["O", "9b", 0.0586, 0.6748, 0.2741]], "relaxed_in": "r²SCAN", "starting_structure": "a calculated one from the Alexandria database"}, "ground_state": {"method": "r²SCAN", "program": "our DFT code", "energy_above_hull_meV_per_atom": 43, "magnetic_order": "none"}, "notes_on_the_results": {"notes": ["Charges from +3 to −1 were calculated, in a supercell of 60 atoms whose images lie 10.0 Å apart. There, at one mean-value k-point, away from Γ, VASP relaxed 18 defect structures with PBEsol, and then, with r²SCAN, the best at each charge that the defect held. A relaxation stops, often at its first step in the second functional, once it is predicted to gain under 4 meV more in the first or 8 meV in the second, and that gain is counted. One that runs out of steps may have up to 50 meV left. The size correction (after Kumagai and Oba) uses a static permittivity of 14.8 to 15.3 by axis. Of two sites it is on the one that is lowest at a charge of −1, by 0.04 eV in PBEsol. Its other charges were started only there, and on another site its levels may differ.", "Aligned by the mean electrostatic potential, HSE06's valence-band top lies 0.75 eV below r²SCAN's, and its conduction-band bottom 0.30 eV above r²SCAN's, whose gap is 5.17 eV with the supercell's settings. Unless it is said below, a deep level stays put while those edges move, so its depth changes by that edge's shift.", "The charges' crossing (+2/−1) lies 0.89 eV above the valence-band top. At the level (0/−1) the hole is localised on a single O (one with 1 Ca, 1 Mg, 1 Y and 1 Zr neighbours). Its energy is taken from the orbital that it empties, in the distorted cell with that orbital filled, since r²SCAN would spread it out, and moves with the valence-band top from r²SCAN to HSE06.", "At a charge of −1, it has 6 O at 2.09 to 2.39 Å, where Y had 6 O at 2.20 to 2.37 Å. At a charge of +2, with one unpaired electron and 66% of the atoms' spin on two O, it has 5 O at 1.92 to 2.47 Å, where Y had 6 O at 2.20 to 2.37 Å (of which 1 O is now 2.92 Å away), and lies 0.6 Å off the site, and one O atom has moved 1.6 Å off its site, and two O have formed a bond of 1.42 Å. At a charge of 0 the defect has the localised hole. 79% of its orbital is on one O. The O's bond to Mg, of 2.09 Å, lengthens by 0.02 Å, its bond to Zr, of 2.11 Å, lengthens by 0.22 Å, its bond to Ca, of 2.28 Å, lengthens by 0.10 Å, and its bond to Y, of 2.36 Å, lengthens by 0.24 Å. The O moves 0.18 Å relative to those neighbours.", "These energies put the crystal 43 meV per atom above its competing phases of other formulas, so it is taken as level with them, which narrows the chemical potentials' range or fixes them.", "At a charge of 0 the defect can capture an electron from the conduction-band bottom, which frees 4.80 eV. The atoms then move, by 2.4 amu^½ Å in mass-weighted distance, and give 1.31 eV to phonons, so the emission peaks at 3.50 eV. Of that relaxation, 0.42 eV is the correction for the cell's size, mostly for the ions' polarisation beyond it. The motion and its forces are only those within the cell. By the forces that set off that motion, the phonons' mean energy is 50 meV, and so the Huang–Rhys factor is 26. That makes the band 0.60 eV wide at half its height in the cold, and 0.69 eV at 300 K. The two states' parabolas cross 2.3 eV up, which is the classical barrier to capture without light. Any error in HSE06's gap passes into these energies. Stiff modes rule the phonons' mean energy, so the Huang–Rhys factor is a lower bound. The electron is taken from its band's edge, though by this method it first traps itself in this crystal, by 0.60 eV, which would lower the zero-phonon line by as much. In our tests in GaN, this method's emission peaks were 0.15 to 0.9 eV too low.", "The closed shell at a charge of +1 came out unstable beside a stable open one, from whose structure it wasn't started. So a lower form or spin of it may have been missed, and its energy and levels aren't settled. By this method a hole also traps itself in the perfect crystal, by 0.76 eV, so no more than the rest of its depth binds it to the defect.", "These numbers aren't settled, and are only for information. The charges that came out stable are +2, 0 and −1. With the Fermi level at the valence-band top, the formation energy came out at 1.55 eV at a charge of +1. Counted from the valence-band top, the runs put the level (+2/0) at 0.62 eV.", "O₂ is taken as no richer than at 1000 K and 1 bar, and all else is at 0 K. With the Fermi level less than 2.86 eV below the conduction-band bottom its energy is below zero, so it would form until it had pushed the Fermi level back.", "Its structure at a charge of +1 isn't described here, and may differ by bonds that are broken or made. Only the nearest neighbours are listed, so longer bonds may be left out. HSE06 often makes so wide a gap too narrow, by a few tenths of an eV or, in the widest, by over 2 eV, so levels may lie further from one edge or both than is given, and one just inside the true gap may be missed. The edges' error also passes into the formation energies of charged states, and of those with a shallow or localised carrier."]}, "run_times": {"this_property": ["Our DFT code, r²SCAN single point (10 atoms, 4×4×4 k-mesh): 6 s on 4 vCPUs (AMD EPYC).", "Our DFT code, HSE06 single point with band energies (10 atoms, 50 k-points, bands at 6 k-points): 74 s on 16 vCPUs (AMD EPYC).", "Our DFT code, r²SCAN single point with band energies (10 atoms, 5×5×5 k-mesh, bands at 4 k-points): 5 s on 4 vCPUs (AMD EPYC).", "Our DFT code, r²SCAN DFPT Γ-point phonons, permittivity and Born charges with their ground state (10 atoms, 4×4×4 k-mesh, further k-points of its own for the field's response): 19 s on 16 vCPUs (AMD EPYC).", "pydefect, finite-size charge corrections, 27 runs: 2 to 3 s each on 4 vCPUs (AMD EPYC), summing to 58 s.", "Its runs, timed or not, include those on the perfect crystal, and any on an element, but not those behind its hull of competing phases."]}}